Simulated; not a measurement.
{"property": "adsorption energy", "adsorbate": "RuCp2", "adsorbate_name": "bis(cyclopentadienyl)ruthenium", "adsorbate_formula": "C10H10Ru", "surface": "bare NiO(100)", "series": ["Adsorption of RuCp2 on bare oxides, changing the oxide"], "definition": "The energy of the slab with one adsorbate, less those of the relaxed clean slab and the free adsorbate, so that a negative one means binding. It has no zero-point, thermal or spin–orbit term.", "method": "Plane-wave PAW DFT, with a dipole correction and Gaussian smearing of 0.01 eV, extrapolated to none. r²SCAN+rVV10 relaxed the slabs at a cutoff of 570 eV with the Γ point. rev-vdW-DF2, RPBE-D3 and HSE06-D3 are self-consistent single points on those structures, at 510 eV. D3 is the dftd3 library's, with zero damping for RPBE and Becke–Johnson damping for HSE06. The free adsorbate is in a box, at Γ, relaxed from a conformer that the learned potential OrbMol chose. The DFT code's cutoffs are the middle of a smooth edge, and its single points have its search for lower electronic states. Its runs with the adsorbate are spin-polarised, with a free moment.", "slab": "The slab was cut from the bulk crystal, with 3 planes, of which the lowest is held. Its (111) planes of Ni have opposed moments, and the lattice is cubic, at that state's relaxed volume. Its back is bare and relaxed. Its cell has 48 Ni and 48 O, and one adsorbate on one side, which is 0.73 per nm².", "search": "The learned potential PET-MAD with D3, the learned potential PET-OMat with D3 and another learned potential proposed poses from 320 starts and 96 further moves. DFT took a few steps in 14 trials, and went on to relax 4. The search was for the whole molecule, and didn't look for its reactions, whose products may lie much lower. A further search with PET-MAD, from 80 more starts, let the molecule's ligands slip on its metal, and DFT's trials include its best whole poses. Starts were put in contact, so a barrier may lie between the gas and a structure here.", "known_errors": "Against 25 measured energies of small molecules on bare MgO, TiO₂ and ZnO, r²SCAN+rVV10 passed our check. It missed them by 0.12 eV on average (20% of their mean), always binding too strongly, and changes between like cases by 0.08 eV (23%). The other methods' errors in the energies were 9% in rev-vdW-DF2, 17% in RPBE-D3, 24% in HSE06-D3 and 19% in ωB97M-V. None of those adsorbates had Ru, so this case counts as unchecked. In 76 adsorptions of molecules on silicon and, less often, its oxide and nitride, mostly weak ones, the mean differences from our values corrected to CCSD(T) were 8% (0.05 eV) for r²SCAN+rVV10, 10% for rev-vdW-DF2, 12% for ωB97M-V, 15% for RPBE-D3 and 17% for HSE06-D3. In 70 random cases, two searches that were at least as thorough as this one differed by over 0.05 eV in five (by up to 1.2 eV, or about 50%), and in a sixth only one of them found a minimum with the molecule whole. So a lower structure is missed in a few per cent or more. In 25 cases, 1.3 to 2 times the area moved the energy by 0.02 eV on average (1%), and 0.19 at most. In 27 cases on nine crystalline faces, a slab half as thick again moved it by 0.01 eV on average (1%) and 0.08 at most, but on rutile TiO₂(110) the thickness moved it by up to 0.3 eV (12%).", "notes": ["No Hubbard U is applied to Ni."], "adsorption_energy_eV": {"r²SCAN+rVV10": -0.82, "rev-vdW-DF2": -0.66, "RPBE-D3": -0.7, "HSE06-D3": -0.76}, "agreement": "The 4 functionals agree on the sign. They span 0.16 eV, or 20% of r²SCAN+rVV10's value.", "log10_of_the_desorption_rate_per_s": {"about": "Only an estimate, which takes the binding energy for the barrier. Its prefactor of 1e16 per second is assumed, and could be off by two or three powers of ten. Each 0.1 eV of error in the energy is about another, and r²SCAN+rVV10 mostly binds too strongly, so the true rate is probably higher, and may lie outside the range. A reaction may come first.", "150 °C": {"r²SCAN+rVV10": 6, "range_over_the_functionals": [6, 8]}, "300 °C": {"r²SCAN+rVV10": 9, "range_over_the_functionals": [9, 10]}}, "in_r²SCAN+rVV10": {"geometry": {"about": "A bond here is a distance within 0.4 Å of the sum of two covalent radii, or 0.3 Å with H, and a partial one within about 0.7 Å.", "binding": "Its C is near enough to the surface's Ni for a long or partial bond.", "bonds_to_the_surface": {"adsorbate C (which had bonds to 2 C, 1 H and 1 Ru) to surface Ni (which had bonds to 5 O)": {"ang": [2.66], "bond_index_ICOBI": [0.04]}}, "height_of_its_lowest_C_over_the_outermost_Ni_and_O_ang": 2.62, "largest_move_in_the_slab_but_for_H_ang": {"O": 0.09}, "shortest_distance_to_its_periodic_images_ang": 7.42}, "parts_of_the_energy_eV": {"straining_the_slab": 0.05, "straining_the_adsorbate": 0.01, "joining_the_two_in_those_shapes": -0.88}, "rVV10's_term_within_the_whole_eV": -0.48, "bader_charges_e": {"net_on_the_adsorbate's_atoms": 0.04, "at_its_closest_bonds_before_and_after": {"adsorbate C (which had bonds to 2 C, 1 H and 1 Ru)": [-0.11, -0.16], "surface Ni (which had bonds to 5 O)": [1.25, 1.25]}}, "dipole_of_the_free_adsorbate_debye": 0.0, "shift_of_the_vacuum_level_on_adsorption_eV": -0.44, "moments_muB": {"free_adsorbate": 0.0, "clean_slab": 0.0, "slab_with_the_adsorbate": 0.0, "of_which_on_the_adsorbate_by_hirshfeld": -0.01, "sum_of_the_slab's_atoms'_sizes_clean_and_covered": [77.9, 77.9]}, "structure": {"about": "In Å, from the slab's nearest atom, with z along the outward normal.", "cell_ang": [[11.737, 0.0, 0.0], [0.0, 11.737, 0.0], [0.0, 0.0, 25.0]], "adsorbate": ["Ru 1.09 1.09 4.54", "C 1.47 -0.15 6.30", "C 0.06 0.11 6.19", "C -0.14 1.52 6.28", "C 1.14 2.14 6.44", "C 2.13 1.11 6.45", "H 1.94 -1.12 6.26", "H -0.71 -0.63 6.07", "H -1.09 2.03 6.24", "H 1.33 3.20 6.54", "H 3.20 1.25 6.55", "C 0.36 0.40 2.60", "C 1.76 0.12 2.71", "C 2.45 1.36 2.86", "C 1.48 2.41 2.86", "C 0.19 1.82 2.70", "H -0.44 -0.33 2.51", "H 2.21 -0.87 2.67", "H 3.52 1.48 2.94", "H 1.69 3.47 2.94", "H -0.75 2.35 2.66"], "nearest_atoms_of_the_slab": ["Ni 0.00 0.00 0.00", "Ni -0.01 2.91 -0.02", "O 1.46 -1.49 -0.03", "Ni 2.91 0.00 -0.02", "O -1.49 1.46 -0.03", "O -1.48 -1.48 0.00", "O 4.39 1.46 -0.01", "O 1.46 4.39 -0.01", "O 1.46 1.46 -0.10", "Ni 2.91 2.92 -0.03", "O -1.48 4.39 0.00", "Ni 2.92 -2.95 -0.04", "O 4.39 -1.48 0.00", "Ni -2.95 2.92 -0.03", "Ni -2.95 -0.01 -0.03", "Ni -0.02 -2.95 -0.03"]}}, "orbital_levels_from_the_vacuum_eV": {"about": "A thin slab's edges differ from a thick crystal's, and may be those of either face. An empty level within 1.2 eV of the vacuum is left out.", "r²SCAN+rVV10": {"clean_slab_over_the_whole_zone": {"highest_filled": -4.78, "lowest_empty": -2.9}, "free_adsorbate": {"highest_filled": -4.82}, "with_the_adsorbate_on_the_mesh": {"highest_filled": -4.29, "lowest_empty": -2.47, "shares_of_those_on_the_adsorbate": [0.01, 0.01]}}, "HSE06": {"clean_slab_over_the_whole_zone": {"highest_filled": -5.59, "lowest_empty": -2.0}, "free_adsorbate": {"highest_filled": -5.63}, "with_the_adsorbate_on_the_mesh": {"highest_filled": -5.23, "lowest_empty": -1.65, "shares_of_those_on_the_adsorbate": [0.0, 0.08]}}}, "runs_below": "They are those on the slab with its adsorbate, and any that ran out of memory. The references' had like inputs, and are left out with their warnings. The first steps were stopped after six on purpose, which the DFT code can call a failure.", "run_times": ["relaxations with a learned potential, and not DFT (117 atoms): 30 s on one shared H100.", "search for poses with the learned potential PET-MAD-S 1.6.0 and D3, 2 runs (117 atoms): 860 to 1,608 s each on 16 vCPUs (AMD EPYC, Intel Xeon).", "search for poses with the learned potential PET-OMat-S 1.0.0 and D3 (117 atoms): 644 s on 16 vCPUs (Intel Xeon).", "r²SCAN+rVV10 first steps from several poses in the DFT code, 4 runs (117 atoms): 559 to 1,447 s each on 8 vCPUs (AMD EPYC, Intel Xeon).", "r²SCAN+rVV10 relaxation, 6 runs (117 atoms): 94 to 1,498 s each on 8 vCPUs (AMD EPYC, Intel Xeon).", "r²SCAN+rVV10 single point, 2 runs (117 atoms): 362 to 762 s each on 8 vCPUs (Intel Xeon).", "rev-vdW-DF2 and RPBE single points (117 atoms): 367 s on 8 vCPUs (Intel Xeon).", "run in the DFT code that needed more memory: 1,798 s on 8 vCPUs (Intel Xeon).", "HSE06 single point (117 atoms): 1,420 s on 16 vCPUs (Intel Xeon)."]}